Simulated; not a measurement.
{"formula": "Hf3Al3C5", "space_group": "P6_3/mmc", "property": "phonon spectrum", "method": {"name": "harmonic phonons by finite displacements in r²SCAN", "program": "Our DFT code for the forces and phonopy 4.13 for the interpolation, with our own scripts for the force constants and sums", "known_error": "In our tests of r²SCAN, 11 of 136 crystals with a measured structure had an imaginary mode, and in 7 crystals whose lowest mode was at 20i to 73i cm⁻¹, VASP's lay within 9 cm⁻¹ of it."}, "notes": ["The force constants are from frozen waves at 8 distinct wavevectors, on a superlattice that is at least 13 Å across.", "The electrons are smeared by 0.15 eV, which weakens any anomaly that comes from the Fermi surface.", "The zone's boundary is listed only where a wave doubles the cell.", "In a metal an imaginary mode can depend on the functional: in our test on a compound without moments, one of about 70i cm⁻¹ in r²SCAN was a real 75 in PBEsol.", "The k-points can move a metal's low modes far: in our tests a denser mesh raised one by half in one metal, and made a large imaginary one real in another.", "The dispersion's lines are in the reciprocal axes of the conventional cell, and run from Γ up to the wave that doubles the primitive cell. A point with * is interpolated, which is least sure for the lowest branches, and can make a real mode imaginary. A mode with * that lies below the lowest calculated one may be the interpolation's own error.", "A negative frequency is an imaginary one.", "Wavevectors q are in the reciprocal axes of the conventional cell.", "The values leave out spin–orbit coupling."], "caution": "Some of these results are doubtful; see the notes after them.", "values": {"has_imaginary_modes": true, "most_imaginary_frequency_cm-1": -56, "most_imaginary_at": "q = (1/4, 1/4, 0)", "highest_frequency_cm-1": 871, "optical_frequencies_at_gamma_cm-1": [44, 44, 64, 71, 71, 90, 90, 98, 122, 122, 127, 127, 144, 144, 146, 146, 148, 148, 189, 215, 216, 239, 239, 241, 241, 282, 282, 283, 283, 296, 297, 395, 399, 493, 517, 533, 533, 533, 533, 533, 549, 549, 549, 549, 559, 601, 601, 602, 602, 606, 606, 607, 607, 636, 647, 653, 658, 762, 768, 821, 821, 821, 821], "frequencies_at_zone_boundary_cm-1": {"M": [-42, -42, 122, 123, 131, 131, 133, 139, 145, 151, 154, 154, 157, 157, 182, 182, 184, 185, 214, 215, 224, 224, 311, 312, 340, 341, 355, 355, 375, 375, 405, 405, 472, 473, 477, 480, 494, 496, 545, 547, 556, 559, 559, 559, 567, 567, 568, 568, 604, 605, 606, 606, 606, 608, 640, 653, 669, 682, 701, 707, 714, 715, 820, 820, 820, 820], "L": [-42, -42, 122, 122, 132, 132, 134, 134, 149, 149, 154, 154, 157, 157, 182, 182, 184, 184, 214, 214, 224, 224, 312, 312, 341, 341, 355, 355, 375, 375, 405, 405, 473, 473, 478, 478, 495, 495, 546, 546, 558, 558, 559, 559, 567, 567, 568, 568, 606, 606, 606, 606, 606, 606, 646, 646, 676, 676, 704, 704, 715, 715, 820, 820, 820, 820], "A": [28, 28, 28, 28, 40, 40, 82, 82, 82, 82, 118, 118, 125, 125, 125, 125, 145, 145, 145, 145, 176, 176, 216, 216, 240, 240, 240, 240, 283, 283, 283, 283, 297, 297, 397, 397, 502, 502, 533, 533, 533, 533, 548, 548, 549, 549, 549, 549, 602, 602, 602, 602, 606, 606, 606, 606, 641, 641, 656, 656, 765, 765, 821, 821, 821, 821]}, "dispersion_cm-1": {"(ζ, 0, 0)": {"ζ = 0": [0, 0, 0, 44, 44, 64, 71, 71, 90, 90, 98, 122, 122, 127, 127, 144, 144, 146, 146, 148, 148, 189, 215, 216, 239, 239, 241, 241, 282, 282, 283, 283, 296, 297, 395, 399, 493, 517, 533, 533, 533, 533, 533, 549, 549, 549, 549, 559, 601, 601, 602, 602, 606, 606, 607, 607, 636, 647, 653, 658, 762, 768, 821, 821, 821, 821], "ζ = 1/4": [48, 58, 95, 97, 101, 108, 109, 112, 119, 121, 136, 138, 143, 147, 150, 153, 168, 169, 195, 196, 201, 202, 283, 284, 301, 302, 310, 311, 325, 326, 367, 367, 378, 378, 422, 422, 500, 503, 516, 525, 529, 540, 541, 541, 558, 559, 573, 580, 595, 597, 605, 605, 608, 609, 615, 620, 654, 658, 677, 679, 742, 743, 820, 820, 871, 871], "ζ = 11/24*": [-43, -40, 121, 122, 130, 130, 132, 138, 143, 149, 153, 153, 158, 158, 181, 181, 184, 184, 213, 213, 224, 224, 311, 311, 339, 339, 354, 355, 373, 374, 404, 404, 469, 470, 475, 478, 494, 496, 544, 547, 555, 557, 558, 559, 565, 566, 567, 567, 604, 605, 606, 606, 607, 608, 639, 651, 668, 681, 700, 705, 716, 717, 820, 820, 825, 825], "ζ = 1/2": [-42, -42, 122, 123, 131, 131, 133, 139, 145, 151, 154, 154, 157, 157, 182, 182, 184, 185, 214, 215, 224, 224, 311, 312, 340, 341, 355, 355, 375, 375, 405, 405, 472, 473, 477, 480, 494, 496, 545, 547, 556, 559, 559, 559, 567, 567, 568, 568, 604, 605, 606, 606, 606, 608, 640, 653, 669, 682, 701, 707, 714, 715, 820, 820, 820, 820]}, "(ζ, ζ, 0)": {"ζ = 0": [0, 0, 0, 44, 44, 64, 71, 71, 90, 90, 98, 122, 122, 127, 127, 144, 144, 146, 146, 148, 148, 189, 215, 216, 239, 239, 241, 241, 282, 282, 283, 283, 296, 297, 395, 399, 493, 517, 533, 533, 533, 533, 533, 549, 549, 549, 549, 559, 601, 601, 602, 602, 606, 606, 607, 607, 636, 647, 653, 658, 762, 768, 821, 821, 821, 821], "ζ = 1/3*": [-67, -59, 136, 136, 136, 136, 144, 145, 155, 155, 155, 155, 164, 164, 181, 181, 184, 184, 184, 184, 310, 310, 351, 351, 358, 358, 370, 370, 390, 390, 430, 430, 451, 452, 480, 481, 487, 489, 534, 534, 557, 557, 559, 559, 581, 582, 597, 597, 598, 598, 614, 614, 620, 620, 653, 653, 677, 677, 681, 681, 702, 702, 771, 771, 862, 862], "ζ = 1/2": [-42, -42, 122, 123, 131, 131, 133, 139, 145, 151, 154, 154, 157, 157, 182, 182, 184, 185, 214, 215, 224, 224, 311, 312, 340, 341, 355, 355, 375, 375, 405, 405, 472, 473, 477, 480, 494, 496, 545, 547, 556, 559, 559, 559, 567, 567, 568, 568, 604, 605, 606, 606, 606, 608, 640, 653, 669, 682, 701, 707, 714, 715, 820, 820, 820, 820]}, "(0, 0, ζ)": {"ζ = 0": [0, 0, 0, 44, 44, 64, 71, 71, 90, 90, 98, 122, 122, 127, 127, 144, 144, 146, 146, 148, 148, 189, 215, 216, 239, 239, 241, 241, 282, 282, 283, 283, 296, 297, 395, 399, 493, 517, 533, 533, 533, 533, 533, 549, 549, 549, 549, 559, 601, 601, 602, 602, 606, 606, 607, 607, 636, 647, 653, 658, 762, 768, 821, 821, 821, 821], "ζ = 1/4*": [14, 14, 20, 39, 39, 56, 75, 75, 88, 88, 105, 123, 123, 126, 126, 133, 144, 144, 146, 146, 163, 186, 215, 216, 240, 240, 241, 241, 282, 282, 283, 283, 296, 297, 396, 398, 495, 511, 533, 533, 533, 533, 539, 549, 549, 549, 549, 556, 601, 601, 602, 602, 606, 606, 607, 607, 638, 645, 654, 657, 763, 767, 821, 821, 821, 821], "ζ = 1/2": [28, 28, 28, 28, 40, 40, 82, 82, 82, 82, 118, 118, 125, 125, 125, 125, 145, 145, 145, 145, 176, 176, 216, 216, 240, 240, 240, 240, 283, 283, 283, 283, 297, 297, 397, 397, 502, 502, 533, 533, 533, 533, 548, 548, 549, 549, 549, 549, 602, 602, 602, 602, 606, 606, 606, 606, 641, 641, 656, 656, 765, 765, 821, 821, 821, 821]}}, "density_of_states": {"bin_width_cm-1": 50, "percent_of_modes": [1, 2, 13, 11, 3, 3, 6, 6, 3, 5, 7, 9, 12, 5, 3, 1, 3, 2], "percent_imaginary": 2.0}, "mean_frequency_cm-1": null, "zero_point_energy_meV_per_atom": null, "vibrational_entropy_J_per_K_mol_atoms": null, "isochoric_heat_capacity_J_per_K_mol_atoms": null}, "structure": {"cell": {"a": 3.319, "c": 27.392}, "sites": [["Hf", "2a", 0, 0, 0], ["Hf", "4f", "1/3", "2/3", 0.5944], ["Al", "2b", 0, 0, 0.25], ["Al", "4f", "1/3", "2/3", 0.1765], ["C", "2c", "1/3", "2/3", 0.25], ["C", "4e", 0, 0, 0.151], ["C", "4f", "1/3", "2/3", 0.0497]], "relaxed_in": "r²SCAN", "starting_structure": "a calculated one from the Materials Project"}, "ground_state": {"method": "r²SCAN", "program": "our DFT code", "energy_above_hull_meV_per_atom": 0, "magnetic_order": "none"}, "notes_on_the_results": {"notes": ["There are imaginary modes at 4 of the 8 wavevectors that were calculated. The lowest calculated mode is 56i cm⁻¹ at q = (1/4, 1/4, 0). It has 88% of its kinetic energy on Al, and moves the atoms mostly along c. Al moves furthest. So the crystal, as calculated, would distort at 0 K, unless zero-point motion prevents it. Heat can make such a structure stable, which harmonic phonons can't show.", "The sums over the modes don't count as values, since they need every mode to be real. With every imaginary mode, which is 2.0% of all, taken as a real one of the same size, the sums over the zone give a mean frequency of 413 cm⁻¹, a zero-point energy of 76.7 meV per atom, and at 298 K an entropy of 17.6 and a heat capacity of 17.6 J/(K·mol of atoms)."]}, "run_times": {"this_property": ["Our DFT code, r²SCAN single point, 84 runs: from 17 s (22 atoms, 512 k-points) to 18 min (88 atoms, 128 k-points) on 16 vCPUs (AMD EPYC), summing to 11 h.", "phonopy, phonon spectrum and thermal properties from given force constants (22 atoms): 3 s on 4 vCPUs (Intel Xeon).", "phonopy, phonon density of states from given force constants (22 atoms): 2 s on 4 vCPUs (Intel Xeon).", "phonopy, phonon dispersion from given force constants (22 atoms): 2 s on 4 vCPUs (Intel Xeon).", "Together these used 170 vCPU-hours."]}}